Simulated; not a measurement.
{"formula": "SrSn2", "space_group": "Fd-3m", "property": "electric field gradients and quadrupole couplings", "method": {"name": "r²SCAN", "program": "dft", "known_error": "In our tests on 74 crystals, 83 quadrupole couplings of various elements lay typically 10% from the measured ones, and within 25% four times in five, though small ones can be far off."}, "notes": ["The gradients are for atoms at rest. Vzz is the tensor's principal value of largest size.", "Spin–orbit coupling is left out, which can move the gradients at and beside Sn. In our tests it moved some heavy elements' by next to nothing, and Bi's in Bi₂Se₃ by over half."], "caution": "Some of these results are doubtful; see the notes after them.", "values": {"sites": {"Sr": {"Vzz_1e21_V_per_m2": 0.0}, "Sn": {"Vzz_1e21_V_per_m2": 11.0, "asymmetry": 0.0, "Vzz_axis": "along ⟨111⟩"}}}, "structure": {"origin_choice": 2, "cell": {"a": 8.995}, "sites": [["Sr", "8a", 0.125, 0.125, 0.125], ["Sn", "16d", 0.5, 0.5, 0.5]], "relaxed_in": "r²SCAN", "starting_structure": "a calculated one from the Alexandria database"}, "ground_state": {"method": "r²SCAN", "program": "dft", "energy_above_hull_meV_per_atom": 143, "magnetic_order": "none"}, "notes_on_the_results": {"notes": ["At Sn, a coarser mesh of k-points changes the gradient by 8%.", "Among the atoms of Sn, Vzz lies along 4 different directions.", "By Löwdin's projections, Sn's p orbital along the axis of Vzz holds 0.72 electrons, and the two across it 0.96 each on average. These counts move charge from anions to cations, so they compare only between sites with like neighbours, and to about 0.03 electron. In our tests such counts followed large changes of a gradient, but not always those of about 10%.", "The remaining notes are on the crystal's structure and ground state.", "The crystal lies 143 meV per atom above another structure of this formula, one built by analogy with a form of CaGe₂, in space group P6_3mc."]}, "run_times": {"this_property": ["r²SCAN single point with electric field gradients, 2 runs (6 atoms): 11 s (1,024 k-points) and 17 s (13×13×13 k-mesh) on 4 vCPUs (Intel Xeon).", "r²SCAN single point (6 atoms, 8×8×8 k-mesh): 12 s on 4 vCPUs (Intel Xeon).", "Together these used 2.7 vCPU-minutes."]}}